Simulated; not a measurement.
{"formula": "LaPd2As2", "space_group": "I4/mmm", "property": "sound speeds, the Debye temperature, and rough estimates of the thermal conductivity", "method": {"name": "Christoffel's equation for sound, starting from the crystal as relaxed in PBE", "program": "dft", "run_in": "PBE", "by_quantity": ["Debye temperature, longitudinal speed of sound, transverse speed of sound: PBE, from the elastic constants"], "in_general": "The elastic constants, from strained cells in the ground state's own method, give the speeds and the Debye temperature. Cahill's model gives the conductivity of a glass, and Slack's formula a rough one for the crystal, with no scattering calculated and the anharmonicity guessed from Poisson's ratio. In our test on 51 measured crystals, with r²SCAN's elastic constants, Slack's was typically off by a factor of 2.6, either way. The ground state's own program gives the stresses. Our own scripts fit the elastic constants to them, and apply the published formulas."}, "structure": {"cell": {"a": 4.351, "c": 10.518}, "sites": [["La", "2a", 0, 0, 0], ["Pd", "4d", 0, 0.5, 0.25], ["As", "4e", 0, 0, 0.3791]], "relaxed_in": "PBE", "starting_structure": "a calculated one from the Materials Project"}, "values": {"longitudinal_sound_speed_of_a_polycrystal_in_km/s": 4.25, "shear_sound_speed_of_a_polycrystal_in_km/s": 2.08, "Debye_mean_of_the_sound_speeds_in_km/s": 2.33, "highest_sound_speed_in_any_direction_in_km/s": 4.44, "lowest_sound_speed_in_any_direction_in_km/s": 1.7, "acoustic_impedance_of_a_polycrystal_in_MRayl": 35.5, "Debye_temperature_from_the_elastic_constants_in_K": 256, "least_lattice_thermal_conductivity_at_300_K_by_Cahill's_model_in_W/(m_K)": 0.6, "lattice_thermal_conductivity_at_300_K_by_Slack's_formula_in_W/(m_K)": null}, "notes_on_the_results": {"notes": ["Sound, from the elastic constants by the DFT code's PBE: in a polycrystal 4.25 km/s lengthwise and 2.08 in shear, from a bulk modulus of 102 GPa, a shear modulus of 36.3 GPa and a density of 8.37 g/cm³. Its acoustic impedance is 35.5 MRayl.", "The three waves' speeds in km/s are 4.31, 2.33 and 1.81 along a; 4.11, 2.33 and 2.33 along c. Over all directions they range from 1.70 to 4.44.", "Debye temperature: 256 K, from a mean speed of 2.33 km/s, which is over the single crystal's directions and weights the slowest waves most.", "Cahill's model gives 0.60 W/(m K) at 300 K for the conductivity that its lattice would have as a glass, which is roughly the least that it could have.", "In PBE it is a metal, whose electrons carry and scatter heat, so Slack's estimate is left out."]}, "run_times": {"this_calculation": ["PBE relaxation in a fixed cell for the elastic constants, 4 runs (5 atoms, 16×16×16 k-mesh): from 15 s (3 steps) to 66 s (7 steps) on 16 vCPUs (AMD EPYC), summing to 2.5 min."]}}